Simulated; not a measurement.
{"formula": "YZrIr4", "space_group": "F-43m", "property": "plasma frequency and Fermi velocity", "method": {"name": "r²SCAN", "program": "The DFT code and BoltzTraP2 26.3.1", "known_error": "In our tests on 28 metals, its plasma frequencies missed the measured ones by 13% in the median and were mostly too high, most of all in the magnets Fe and FeSn, at 1.7 and 2.6 times the measured."}, "notes": ["BoltzTraP2 interpolated the bands from 172 irreducible k-points. The sums over the Fermi surface are at 300 K, without spin–orbit coupling. The plasma frequency is Drude's, unscreened. All electrons are taken to have one mean free path λ, which isn't calculated. Correlations that make electrons heavier are left out."], "values": {"plasma_frequency_eV": 3.58, "rms_fermi_velocity_1e5_m_per_s": 3.67, "resistivity_times_mean_free_path_1e-16_ohm_m2": 14.4}, "structure": {"cell": {"a": 7.46}, "sites": [["Y", "4a", 0, 0, 0], ["Zr", "4c", 0.25, 0.25, 0.25], ["Ir", "16e", 0.6251, 0.6251, 0.6251]], "relaxed_in": "r²SCAN", "starting_structure": "a calculated one from the Alexandria database"}, "ground_state": {"method": "r²SCAN", "program": "dft", "energy_above_hull_meV_per_atom": 81, "magnetic_order": "none"}, "notes_on_the_results": {"notes": ["On their own k-mesh, these sums have 0.63 states per eV and atom at the Fermi level."]}, "run_times": {"this_property": ["r²SCAN single point with band energies, 5 runs (6 atoms, 432 k-points): from 12 s (bands at 35 k-points) to 63 s (bands at 320 k-points) on 4 vCPUs (Intel Xeon), summing to 2.6 min.", "BoltzTraP2, band interpolation and Boltzmann transport, 3 runs (6 atoms, 5 bands): from 4 s (73 irreducible k-points) to 5 s (35 irreducible k-points) on 4 vCPUs (AMD EPYC), summing to 13 s.", "Together these used 11 vCPU-minutes."]}}